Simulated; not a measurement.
{"formula": "Na3PaPu3Te8", "space_group": "R-3m", "property": "Bader charges", "method": {"name": "r²SCAN+rVV10, with Bader's analysis of the density", "program": "our DFT code", "known_error": "In our tests on over 100 crystals, our DFT code's and VASP's mean charges of an element differed by 0.01 e in the median, and by about 0.3 e at most, in perchlorates, where our DFT code's match a calculation with all the electrons."}, "notes": ["Sites are numbered by element in the order of the structure's list, and are given only where an element's atoms differ by 0.05 e or more.", "A Bader charge is not an oxidation state: in a salt it's usually smaller, and in an alloy it also counts how the atoms share the space.", "Our own script averages the atoms' charges, and gives any maximum of the density on a bond between two like atoms of a non-metal or metalloid to those atoms.", "The values leave out spin–orbit coupling.", "The remaining notes are on the crystal's structure and ground state.", "Few compounds of Pa have been made, so a missing competing phase is likelier than usual.", "A partly filled 5f shell has several states in r²SCAN, and a calculation can end in one that is up to 0.1 eV per atom above the lowest, with another gap and another ranking of the magnetic orders.", "The ground state's moments on protactinium and plutonium are the spins alone, without the orbital moments that spin–orbit coupling brings. The real moments on protactinium and plutonium, and their order, may be quite different, or they may vanish.", "r²SCAN+rVV10 can choose the wrong magnetic order, or give one to a crystal that really has none."], "caution": "The crystal's structure or ground state is in some doubt; see the notes after the results.", "structure": {"cell": {"a": 8.992, "c": 22.039}, "sites": [["Na", "9d", 0.5, 0, 0.5], ["Pa", "3a", 0, 0, 0], ["Pu", "9e", 0.5, 0, 0], ["Te", "6c", 0, 0, 0.2536], ["Te", "18h", 0.1643, 0.8357, 0.0792]], "relaxed_in": "r²SCAN+rVV10", "starting_structure": "a calculated one from the Alexandria database"}, "values": {"mean_charges_e": {"Na": 0.85, "Pa": 1.92, "Pu": 1.61, "Te": -1.16}, "charges_of_unlike_sites_e": {"Te1": -1.22, "Te2": -1.14}, "mean_basin_volumes_Å3": {"Na": 10.1, "Pa": 23.3, "Pu": 23.3, "Te": 48.6}}, "ground_state": {"method": "r²SCAN+rVV10", "program": "our DFT code", "energy_above_hull_meV_per_atom": 9, "magnetic_order": "antiferromagnetic", "kind_of_order_is_decided_in_this_method": false}, "notes_on_the_results": {"notes": ["The remaining notes are on the crystal's structure and ground state.", "The magnetic order is undecided, since the lowest states are too close to rank with confidence.", "The ground state's band edges weren't searched for again with spin–orbit coupling, so its gap with that may be too wide.", "In r²SCAN+rVV10, a gap as narrow as this crystal's is often half the real one, or less."]}, "run_times": {"this_property": ["Our DFT code, r²SCAN+rVV10 single point with Bader charges (30 atoms, 49 k-points, spin-polarised): 2.7 min on 16 vCPUs (Intel Xeon)."]}}